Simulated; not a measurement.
{"formula": "CoAs2", "space_group": "P2_1/c", "property": "point defect", "of": {"defect": "interstitial H"}, "method": {"name": "r²SCAN supercell at one k-point, searched from several starting structures in PBEsol, corrected for its size, and set against HSE06's band edges", "program": "VASP 6.6.1, with our DFT code for the band edges and the permittivity, and pydefect 0.10.1 for the correction", "known_error": "Hydrogen's levels were 0.07 eV from measured ones on average in eight semiconductors; formation energies were 0.5 eV off for Schottky and Frenkel pairs, nearly all in halides, and a like calculation of neutral oxygen vacancies was 0.8 eV off."}, "notes": ["Charges from +1 to −1 were calculated, in a supercell of 72 atoms whose images lie 10.7 Å apart. There, at one mean-value k-point, away from Γ, VASP relaxed 13 defect structures with PBEsol, and then, with r²SCAN, the best at each charge that the defect held. A relaxation stops, often at its first step in the second functional, once it is predicted to gain under 4 meV more in the first or 8 meV in the second, and that gain is counted. One that runs out of steps may have up to 50 meV left. The size correction (after Kumagai and Oba) uses a static permittivity of 32 to 39 by axis, from our DFT code's perturbation theory with r²SCAN. That functional gives this crystal a direct gap of only 0.30 eV, so the permittivity is a rough one, from a coarse k-mesh that avoids the points of high symmetry.", "Aligned by the mean electrostatic potential, HSE06's valence-band top lies 0.24 eV below r²SCAN's, and its conduction-band bottom 0.18 eV below r²SCAN's, whose gap is 0.22 eV with the supercell's settings. Unless it is said below, a deep level stays put while those edges move, so its depth changes by that edge's shift.", "This method can miss carriers that trap themselves on low-spin Co in its oxides, so it may miss one on Co here, and a shallow level may in truth be deep.", "H₂ is taken as no richer than at 1000 K and 1 bar, and all else is at 0 K.", "Only its likeliest places were calculated, so a lower one may have been missed. Only the nearest neighbours are listed, so longer bonds may be left out. HSE06 may make the gap of a non-magnetic compound of Co far too wide, as it does pyrite's by over 1 eV, so levels may lie nearer one edge or both than is given. The edges' error also passes into the formation energies of charged states, and of those with a shallow or localised carrier."], "caution": "The crystal's structure or ground state is in some doubt; see the notes after the results.", "structure": {"cell": {"a": 5.886, "b": 5.847, "c": 5.937, "beta": 115.78}, "sites": [["Co", "4e", 0.2286, 0.0012, 0.2157], ["As", "4e", 0.1571, 0.1344, 0.8259], ["As", "4e", 0.3459, 0.6324, 0.1335]], "relaxed_in": "r²SCAN", "starting_structure": "a measured one from the Crystallography Open Database"}, "values": {"host_band_gap_eV": 0.28, "stable_charges": [1, 0], "transition_levels": [{"charges": "+1/0", "above_valence_band_eV": 0.27, "below_conduction_band_eV": 0.01, "kind": "shallow donor"}], "formation_energy_with_fermi_level_at_valence_band_top_eV": {"+1": 1.23, "0": 1.5}, "formation_energy_with_fermi_level_in_mid_gap_eV": 1.37, "growth_for_these_energies": {"favours_the_defect": "most", "chemical_potentials_from_elements_at_0_K_eV": {"H": -0.71}, "in_equilibrium_with": ["H₂ gas at 1000 K and 1 bar"]}}, "ground_state": {"method": "r²SCAN", "program": "our DFT code", "energy_above_hull_meV_per_atom": 0, "magnetic_order": "none"}, "notes_on_the_results": {"notes": ["The level (+1/0) is shallow: no deeper state of its electron was found by a search that began in PBEsol, and a hydrogen-like model with a calculated band mass of 0.84 free-electron masses binds it by under 0.01 eV.", "At a charge of +1, it has 1 Co at 1.47 Å.", "The remaining notes are on the crystal's structure and ground state.", "In r²SCAN, a gap as narrow as this crystal's is often half the real one, or less."]}, "run_times": {"this_property": ["Our DFT code, r²SCAN single point (12 atoms, 48 k-points): 10 s on 4 vCPUs (AMD EPYC).", "Our DFT code, HSE06 single point with band energies, 2 runs (12 atoms, 96 k-points): 3.5 min (bands at 5 k-points) and 4.3 min (bands at 7 k-points) on 16 vCPUs (AMD EPYC).", "Our DFT code, r²SCAN single point with band energies (12 atoms, 5×5×5 k-mesh, bands at 4 k-points): 11 s on 4 vCPUs (AMD EPYC).", "Our DFT code, r²SCAN DFPT permittivity and Born charges with their ground state (12 atoms, 48 k-points): 5.2 min on 16 vCPUs (AMD EPYC).", "Our DFT code, r²SCAN DFPT Γ-point phonons with their ground state (12 atoms, 48 k-points): 21 min on 16 vCPUs (AMD EPYC).", "pydefect, finite-size charge corrections, 13 runs: 2 s each on 4 vCPUs (Intel Xeon), summing to 26 s.", "Its runs, timed or not, include those on the perfect crystal, and any on an element, but not those behind its hull of competing phases."]}}